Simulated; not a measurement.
{"formula": "LiNiN", "space_group": "Pmc2_1", "property": "relaxed structure and formation energy", "method": {"name": "r²SCAN", "program": "dft", "known_error": "On compounds other than oxides and halides in our tests, it missed measured formation enthalpies by 0.06 eV per atom and volumes by 1.6% on average. Its competing phases and elements may have used one too. Put on one zero, their energies agreed within 0.13 meV per atom in nine of ten, but about one magnetic run in fifty ended in another state."}, "notes": ["A learned potential took the relaxation's first steps, and DFT finished it. No distortion of lower symmetry was looked for, except any that an order of spins or orbitals brings, so the crystal may be unstable against one.", "The hull is built from a list of measured and predicted phases of these elements, in the same method. Most of those were relaxed by a learned potential and then loosely by DFT, which in a few left the potential's cell as it was.", "In our tests the cohesive energies of 22 transition metals missed by 0.4 eV per atom on average, and a compound carries its elements' errors in proportion.", "The formation energy is relative to bcc Li, ferromagnetic fcc Ni and N₂ molecules.", "Its gap is called direct or indirect in the zone of the magnetic cell, which is twice as large as the crystal's primitive cell and folds its bands.", "r²SCAN can choose the wrong magnetic order, or give one to a crystal that really has none."], "caution": "Some of these results are doubtful; see the notes after them.", "values": {"formation_energy_eV_per_atom": -0.112, "energy_above_hull_meV_per_atom": 188, "cohesive_energy_eV_per_atom": 3.79, "band_gap_eV": 0.37, "gap_is_direct": false, "least_direct_gap_eV": 0.69, "density_g_per_cm3": 3.46, "volume_Å3_per_atom": 12.74, "magnetic_order": "antiferromagnetic", "kind_of_order_is_decided_in_this_method": true, "net_moment_μB_per_formula_unit": 0.0, "dimensions_of_bonding": 3, "is_polar": true, "nearest_neighbours_Å": {"Ni–N": 1.71, "Li–N": 2.08}, "neighbours": {"Li": "3 N (2 at 2.08 and 1 at 2.09 Å) and 6 Ni (4 at 2.69 and 2 at 2.70 Å) [LiN₃ trigonal plane]", "Ni": "2 N at 1.71 Å (179° apart) and 6 Li (4 at 2.69 and 2 at 2.70 Å)", "N": "2 Ni at 1.71 Å (179° apart) and 3 Li (2 at 2.08 and 1 at 2.09 Å) [NNi₂Li₃ trigonal bipyramid]"}, "shortest_distances_of_other_pairs_Å": {"Li–Li": 3.41, "Ni–Ni": 3.41}, "lowest_mixture_of_other_formulas": [{"formula": "Li5Ni3N3", "space_group": "P-62m", "share_of_atoms": 0.733, "formation_energy_eV_per_atom": -0.406, "structure_is_from": "the Materials Project"}, {"formula": "N2", "space_group": "Pa-3", "share_of_atoms": 0.133, "formation_energy_eV_per_atom": -0.016, "structure_is_from": "the Materials Project"}, {"formula": "Ni", "share_of_atoms": 0.133}], "energy_above_that_mixture_meV_per_atom": 188}, "structure": {"cell": {"a": 3.413, "b": 3.547, "c": 6.317}, "sites": [["Li", "2a", 0, 0.2125, 0], ["Ni", "2b", 0.5, 0.2893, 0.3268], ["N", "2a", 0, 0.2855, 0.327]], "relaxed_in": "r²SCAN", "before_relaxation": {"source": "a calculated one from the Materials Project", "space_group": "P-6m2", "cell": {"a": 3.624, "c": 3.42}, "sites": [["Li", "1a", 0, 0, 0], ["Ni", "1d", "1/3", "2/3", 0.5], ["N", "1c", "1/3", "2/3", 0]]}}, "notes_on_the_results": {"notes": ["The crystal's relaxation began in space group P-6m2 with 3 atoms in the primitive cell, and didn't keep that symmetry.", "Through its 3 N, Li shares corners with 6 Li (Li–N–Li 115 to 129°). That count leaves out Ni.", "Another structure of this formula, one built by analogy with a form of LiCoN, in space group Pnma, lies 96 meV per atom below the crystal. That structure has a formation energy of −0.208 eV per atom and 9.9 Å³ per atom, and is listed with 12 atoms in its primitive cell. On its own mesh of k-points, that structure's gap is zero in r²SCAN.", "Without a U, the gap in r²SCAN of a compound with moments on an open d shell can be several times too narrow."]}, "run_times": {"relaxation_and_ground_state": ["r²SCAN single point, 14 runs: from 6 s (3 atoms, 7×7×7 k-mesh, spin-polarised) to 23 s (6 atoms, 864 k-points, spin-polarised) on 4 vCPUs (AMD EPYC), summing to 2.3 min.", "r²SCAN single point, 2 runs (12 atoms, 432 k-points, spin-polarised): 13 s (light settings) and 13 s on 16 vCPUs (AMD EPYC).", "r²SCAN relaxation, 4 runs: from 10 s (3 atoms, 11×11×11 k-mesh, 6 steps) to 17 s (6 atoms, 256 k-points, spin-polarised, 7 steps) on 4 vCPUs (AMD EPYC), summing to 53 s.", "r²SCAN relaxation, 2 runs: 12 s (3 atoms, 7,220 k-points, 6 steps) and 18 s (12 atoms, 128 k-points, spin-polarised, 8 steps) on 16 vCPUs (AMD EPYC).", "r²SCAN single point with band energies, 3 runs (12 atoms, 432 k-points, spin-polarised): from 14 s (bands at 35 k-points) to 22 s (bands at 146 k-points) on 16 vCPUs (AMD EPYC), summing to 55 s.", "Together these used 42 vCPU-minutes."]}}